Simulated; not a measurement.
{"formula": "Hg3Se2Cl2", "space_group": "I2_13", "property": "electric field gradients and quadrupole couplings", "method": {"name": "r²SCAN+rVV10", "program": "dft", "known_error": "These runs use's own PAW data, which differ from the ground state's."}, "notes": ["The gradients are for atoms at rest. Vzz is the tensor's principal value of largest size. A coupling is the size of eQVzz/h, for the isotope's tabulated quadrupole moment Q (Stone, IAEA, INDC(NDS)-0833, 2021).", "Spin–orbit coupling is left out, which can move the gradients at and beside Hg. In our tests it moved some heavy elements' by next to nothing, and Bi's in Bi₂Se₃ by over half.", "We haven't compared a gradient at Hg with measurement, so the known error doesn't cover it.", "The remaining notes are on the crystal's structure and ground state.", "The gap in r²SCAN+rVV10 is typically 20 to 30% too narrow, by our tests."], "structure": {"cell": {"a": 9.058}, "sites": [["Hg", "12b", 0.3084, 0, 0.25], ["Se", "8a", 0.2768, 0.2768, 0.2768], ["Cl", "8a", 0.0189, 0.0189, 0.0189]], "relaxed_in": "r²SCAN+rVV10", "starting_structure": "a measured one from the Crystallography Open Database"}, "values": {"sites": {"Hg": {"Vzz_1e21_V_per_m2": -50.1, "asymmetry": 0.23, "Vzz_axis": "towards a neighbouring Se", "isotope": "201Hg", "quadrupole_coupling_size_MHz": 469, "highest_NQR_line_MHz": 236}, "Se": {"Vzz_1e21_V_per_m2": -6.87, "asymmetry": 0.0}, "Cl": {"Vzz_1e21_V_per_m2": -3.94, "asymmetry": 0.0, "isotope": "35Cl", "quadrupole_coupling_size_MHz": 7.79, "highest_NQR_line_MHz": 3.9}}}, "ground_state": {"method": "r²SCAN+rVV10", "program": "dft", "energy_above_hull_meV_per_atom": 0, "magnetic_order": "none"}, "run_times": {"this_property": ["r²SCAN+rVV10 single point with electric field gradients (14 atoms, 5×5×5 k-mesh): 23 s on 4 vCPUs (Intel Xeon)."]}}